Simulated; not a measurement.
{"formula": "VRh3Ga2", "space_group": "P4/mmm", "property": "orbital make-up of the electronic states", "method": {"name": "r²SCAN, with Löwdin's projections of the states", "program": "our DFT code", "known_error": "In our tests on 61 crystals, our DFT code and VASP agreed within 0.05 eV on a centre and 1 point on a share nine times in ten, but another choice of orbitals often changes a share by 10 to 60% of itself, and typically moves a centre by 0.1 eV, or by 0.3 for an early metal's d and 0.7 for a metal's p."}, "notes": ["Our DFT code projects the states on free atoms' orbitals, made orthogonal by Löwdin's method, and our own script averages over energy, so counts and shares are approximate.", "A shell's centre is the mean energy of the middle 80% of its filled states, over all its element's atoms, and its marks are the means around their 10% and 90% points. Its count includes its share of the bonds, so a formally empty shell has one too.", "Energies are from the Fermi level, and states are counted down to −12 eV, or −17 for V 3d, Ga 4s and Ga 4p. A shell may have gaps between its marks, so its centre is a mean and needn't be a level. Weight in a distant band can pull a mark far out, and the centre too.", "Densities of states are of both spins, and are converged to about 5%, except beside narrow peaks and in dips. Those at the Fermi level are averaged over about 0.1 eV, so beside a steep edge they take in its tail.", "The rest of the states lies in shells that aren't named, such as most elements' outer s, or in no orbital, as between the atoms. Most metals' empty p shells aren't projected on, so their neighbours' counts and shares take in part of that weight.", "The remaining notes are on the crystal's structure and ground state.", "A non-collinear magnetic order, of which none was calculated, may be lower.", "r²SCAN can give a metal moments that are too large, or that the real one lacks, and can choose the wrong order."], "caution": "The crystal's structure or ground state is in some doubt; see the notes after the results.", "structure": {"cell": {"a": 2.871, "c": 9.874}, "sites": [["V", "1a", 0, 0, 0], ["Rh", "1d", 0.5, 0.5, 0.5], ["Rh", "2h", 0.5, 0.5, 0.1756], ["Ga", "2g", 0, 0, 0.3368]], "relaxed_in": "r²SCAN", "starting_structure": "a calculated one from the Alexandria database"}, "values": {"filled_shells": {"V 3d": {"electrons_per_atom": 3.7, "centre_eV": -2.13, "lower_mark_eV": -4.5, "upper_mark_eV": -0.4}, "Rh 4d": {"electrons_per_atom": 8.4, "centre_eV": -3.09, "lower_mark_eV": -5.3, "upper_mark_eV": -1.3}, "Ga 4s": {"electrons_per_atom": 1.0, "centre_eV": -8.04, "lower_mark_eV": -10.3, "upper_mark_eV": -3.8}, "Ga 4p": {"electrons_per_atom": 2.1, "centre_eV": -4.64, "lower_mark_eV": -8.6, "upper_mark_eV": -1.4}}, "states_at_the_fermi_level_per_eV_per_atom": 0.36, "mean_states_per_eV_per_atom_in_ranges_from_the_fermi_level": {"−1.5 to 0 eV": 0.59, "−0.3 to 0 eV": 0.42, "0 to 0.3 eV": 0.53, "0 to 1.5 eV": 0.74}, "shares_at_the_fermi_level_percent": {"V 3d": 43, "Rh 4d": 42, "Ga 4p": 8, "Ga 4s": 2, "the rest": 5}, "states_at_the_fermi_level_per_eV_per_atom_of_its_element": {"V 3d": 0.91, "Rh 4d": 0.3, "Ga 4s": 0.017, "Ga 4p": 0.086}}, "ground_state": {"method": "r²SCAN", "program": "our DFT code", "energy_above_hull_meV_per_atom": 27, "magnetic_order": "antiferromagnetic"}, "notes_on_the_results": {"notes": ["Within 1.5 eV of the Fermi level the density of states, per eV and atom and averaged over about 0.1 eV, is highest (1.02) at the lower end of that range. Within 1.5 eV of the Fermi level it is lowest (0.36) at the Fermi level.", "The remaining notes are on the crystal's structure and ground state.", "In its magnetic order, a distortion shifts atoms by up to 0.05 Å, which is averaged out in the structure that is given."]}, "run_times": {"this_property": ["Our DFT code, r²SCAN single point with density of states (24 atoms, 225 k-points, 1,296-point k-mesh for the density of states, spin-polarised): 1.9 min on 16 vCPUs (AMD EPYC)."]}}